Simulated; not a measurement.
{"formula": "Fe", "space_group": "Im-3m", "property": "relaxed structure and ground state", "method": {"name": "optB88-vdW", "program": "VASP 6.6.1", "in_general": "The crystal is relaxed with density functional theory in VASP, a plane-wave PAW code, using optB88-vdW, a nonlocal van der Waals functional, with spin. DFT starts from a learned potential's guess (PET-MAD or PET-OMat) where that lies near the starting structure, and from the starting structure too where the guess goes far. A few collinear magnetic orders are tried wherever a moment survives, and the relaxation keeps the starting symmetry unless such an order lowers it. All this is at 0 K, for perfectly ordered crystals, without zero-point energy, spin–orbit coupling or a Hubbard U. VASP gives the energies, forces and stresses, and our own optimiser moves the atoms and the cell, with the stress corrected for the finite cutoff.", "caveats": ["This functional's exchange is a GGA's, which makes a magnetic insulator's gap far too narrow, or closes it. In our test rev-vdW-DF2 gave NiCl₂ 1.0 eV, where HSE06 gave 4.2."]}, "notes": ["This functional's exchange is a GGA's, which makes a magnetic insulator's gap far too narrow, or closes it. In our test rev-vdW-DF2 gave NiCl₂ 1.0 eV, where HSE06 gave 4.2."], "values": {"volume_Å3_per_atom": 11.25, "density_g_per_cm3": 8.24, "formation_energy_eV_per_atom": 0.0, "band_gap_eV": 0.0, "magnetic_order": "ferromagnetic", "net_spin_moment_μB_per_formula_unit": 2.16, "largest_atomic_spin_moment_μB": 2.2}, "structure": {"cell": {"a": 2.823}, "sites": [["Fe", "2a", 0, 0, 0]], "relaxed_in": "optB88-vdW", "starting_structure": "a measured one from the Crystallography Open Database", "before_relaxation": {"space_group": "Im-3m", "cell": {"a": 2.865}, "sites": [["Fe", "2a", 0, 0, 0]]}}, "measured": ["Measured at 298 K: a = 2.865 Å (Zhang and Guyot, Physics and Chemistry of Minerals, 1999; COD 9006587). The relaxed volume is 4.3% smaller."], "notes_on_the_results": {"notes": ["Relaxed Fe: space group Im-3m, 1 atom in the primitive cell, 11.25 Å³ per atom, 8.24 g/cm³", "Neighbours: Fe has 14 Fe (8 at 2.44 and 6 at 2.82 Å).", "Formation energy: 0.000 eV per atom, from ferromagnetic bcc Fe (space group Im-3m).", "Magnetism: ferromagnetic, with a net moment of 2.16 μB per formula unit (μ₀M = 2.242 T). The moments within atomic spheres, whose radii are about 0.4 of each atom's shortest bond and so grow with it, are Fe 2.20 μB.", "This is the lowest state found from nine collinear starts. On the structure relaxed from parallel spins, rougher runs with fewer k-points give the states these energies in meV per Fe, by the share of Fe–Fe pairs that are opposed: parallel, 0; 1/4 at 2.44 Å and 1/3 at 2.82 Å, +78; half at 2.44 Å and all at 2.82 Å, +172; half at 2.44 Å and 1/3 at 2.82 Å, +175; all at 2.44 Å and none at 2.82 Å (1.4 μB on Fe), +425. With each relaxed and with the full k-points, the best other state lies 63 meV per Fe higher. The best other state turns over less often than the simplest orders do, as with two layers up and two down, or unevenly, as with one spin in four. The lowest of those simplest orders lies at +207 meV per Fe in the rougher runs. The list leaves out further states, from +207 up.", "Band gap (optB88-vdW): none, so it is a metal. The density of states at the Fermi level, averaged over about 0.1 eV, is 1.00 per eV per atom. Its spin polarisation is 48%, in favour of the majority spin."]}, "run_times": {"this_calculation": ["VASP, optB88-vdW single point, 11 runs (light settings): from 10 s (1 atom, 16×16×16 k-mesh) to 2.2 min (1 atom, 8×8×8 k-mesh, spin-polarised) on 16 vCPUs, summing to 8.1 min.", "The learned potential PET-OMat, finite-difference Hessian to precondition DFT's relaxation, 8 runs: from 9 s (2 atoms) to 12 s (4 atoms) on 4 vCPUs (AMD EPYC), summing to 85 s.", "VASP, optB88-vdW relaxation, 8 runs (spin-polarised): from 46 s (1 atom, 16×16×16 k-mesh, 3 steps) to 14 min (4 atoms, 2,592 k-points, 5 steps) on 16 vCPUs, summing to 36 min.", "VASP, optB88-vdW single point with band energies (1 atom, 22×22×22 k-mesh, bands at 298 k-points, spin-polarised): 41 s on 16 vCPUs (AMD EPYC).", "Together these used 12 vCPU-hours."]}}